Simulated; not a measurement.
{"molecule": "As(NH2)3", "what": "The cross section and rate for the ionisation of triaminoarsine by electrons, with its polarisability, in the gas", "formula": "H6AsN3", "ligands": {"NH2": "amido"}, "about": "Each species is calculated as one molecule in vacuum, in its lowest form found. Molecules are chosen to fill series, and some have never been made.", "series": ["The ions of M(NH2)3, in the gas", "The ions of AsX3, in the gas", "The ions of AsH₃₋ₙ(NH2)ₙ, in the gas", "The ions of As(NH2)ₙ, in the gas"], "method": {"structure": "The lowest form found of the neutral, a singlet, from starts that the learned potential OrbMol-v2 proposed. It was relaxed in ωB97X-D3(BJ), in PySCF.", "cross_section": "The binary-encounter-Bethe (BEB) model of Kim and Rudd (Phys. Rev. A 50, 3954), a formula with no fitted constant, on the binding and kinetic energies of Hartree–Fock orbitals from PySCF 2.15.1. Those are in def2-TZVP. The level with the largest share (95%) of the orbital that ωB97X-D3(BJ)'s ion lacks is moved to ωB97M-V's vertical ionisation energy, as is any that lies above that, and the others keep Hartree–Fock's energies, which are often too deep. The rates depend strongly on those levels, so they're rougher than the peak. It's the total over all the ions that a collision gives, but leaves out excitation followed by autoionisation. Orbitals of like energies are listed together. Atoms beyond Ne have that basis uncontracted, and SBKJC core potentials, after Huo and Kim (Chem. Phys. Lett. 319, 576). Ionisation from those cores is left out.", "on_G₀W₀'s_levels": "The same sum, on ωB97X-D3(BJ)'s orbitals in that basis, with their binding energies from PySCF's G₀W₀ (density-fitted, by analytic continuation), and with no level moved. Each estimates a band of the photoelectron spectrum, without spin–orbit coupling, though beyond about 20 eV a real band often breaks up into satellites. Levels that DFT puts deeper than 40 eV only keep DFT's energies, and are marked so. A level's make-up is Löwdin's, in the free atoms' orbitals.", "dipole_and_polarisability": "ωB97M-V without its VV10 term, in PySCF, with all electrons in x2c-TZVPPall and diffuse functions. The polarisability is the electronic part alone, from the dipole in small static fields."}, "checks_against_measurements": ["On 13 measured peak cross sections of main-group molecules (etchants, CO2 and halides of Si, Ga, Ge and Sn), BEB on Hartree–Fock's levels is off by a mean of 1.54 Å² (20.6%), and it misses the limits that were set beforehand (20% in values, 50% in their differences, and 85% of those with the right sign). Its mean signed error is -9.8%, and its largest is 3.71 Å². Its differences between related molecules are 38% off, and 10 of the 11 that are clearly not zero have the right sign. On those 13, BEB on G₀W₀'s levels is off by 22.7%, and misses the limits too. On 7 more (alcohols, oxides of nitrogen and C2H2), which are too few to judge, the two are off by 12.5% and 20.6%, or 16.1% and 19.5% with a rough value for SiMe4.", "The rates, and the cross sections away from the peak, aren't checked.", "On 240 measured photoelectron bands up to 20 eV, of 50 small closed-shell molecules with no metal (matched in order), G₀W₀ is off by a mean of 0.24 eV (1.6%) and at most 1.0 eV, which passes the limit of 3% that was set beforehand. On 58 measured first bands of closed shells, many with heavy atoms, G₀W₀ is off by a mean of 0.15 eV (1.3%) and at most 0.5 eV, which passes the limit of 3% that was set beforehand. Radicals' aren't checked.", "On 16 measured polarisabilities (of hydrides, halides, three metallocenes and OsO4), ωB97M-V is off by a mean of 0.31 Å³ (3.6%), which passes the limit of 6% that was set beforehand, as do its trends. It had no case like this one, so this counts as unchecked."], "vertical_ionisation_energy_eV": {"ωB97M-V": 8.86, "PBE0-D3(BJ)": 8.69, "r²SCAN-D4": 8.55, "B2GP-PLYP-D3(BJ)": 8.87, "CCSD(T)": 8.94}, "Hartree–Fock_orbitals_[binding_eV,kinetic_eV,electrons]": [[9.3, 29.6, 2, "moved to the ionisation energy"], [10.5, 43.7, 2], [12.0, 40.2, 2], [12.7, 35.1, 2], [14.1, 37.5, 2], [15.2, 37.4, 2], [17.2, 35.6, 2], [17.9, 33.3, 4], [21.0, 25.9, 2], [30.2, 49.7, 4], [31.9, 41.7, 2], [422.8, 601.9, 6]], "BEB_cross_section_Å²": {"10 eV": 0.213, "12 eV": 0.741, "15 eV": 1.94, "20 eV": 4.21, "30 eV": 7.64, "50 eV": 10.6, "70 eV": 11.2, "100 eV": 10.9, "200 eV": 8.68, "500 eV": 5.1, "1000 eV": 3.09}, "its_peak": {"eV": 74, "Å²": 11.2}, "BEB_rate_coefficient_for_Maxwellian_electrons_m³_per_s": {"kT = 2 eV": {"value": 3.9e-16, "with_the_methods'_highest_and_lowest_ionisation_energies": [3.7e-16, 4.5e-16]}, "kT = 3 eV": {"value": 2.7e-15, "with_the_methods'_highest_and_lowest_ionisation_energies": [2.7e-15, 3e-15]}, "kT = 5 eV": {"value": 1.6e-14, "with_the_methods'_highest_and_lowest_ionisation_energies": [1.6e-14, 1.7e-14]}, "kT = 10 eV": {"value": 7.9e-14, "with_the_methods'_highest_and_lowest_ionisation_energies": [7.9e-14, 8.1e-14]}}, "on_G₀W₀'s_levels": {"G₀W₀_levels_[binding_eV,kinetic_eV,electrons,make-up]": [[9.0, 33.8, 2, "49% N 2p, 29% As 4p"], [9.4, 44.9, 2, "98% N 2p"], [10.9, 41.3, 2, "85% N 2p"], [11.6, 33.8, 2, "59% N 2p, 25% As 4p"], [13.2, 37.9, 2, "69% N 2p"], [14.2, 38.3, 2, "67% N 2p"], [16.2, 36.3, 2, "64% N 2p, 30% H 1s"], [16.7, 33.7, 4, "64% N 2p, 29% H 1s"], [19.2, 26.9, 2, "46% N 2p, 37% As 4s"], [26.2, 50.5, 4, "62% N 2s, 27% H 1s"], [27.5, 40.8, 2, "54% N 2s, 23% H 1s"], [391.5, 601.4, 6, "100% N 1s", "DFT's"]], "BEB_cross_section_Å²": {"10 eV": 0.244, "12 eV": 0.981, "15 eV": 2.47, "20 eV": 5.1, "30 eV": 8.88, "50 eV": 12.0, "70 eV": 12.6, "100 eV": 12.2, "200 eV": 9.59, "500 eV": 5.6, "1000 eV": 3.38}, "its_peak": {"eV": 72, "Å²": 12.6}, "BEB_rate_coefficient_for_Maxwellian_electrons_m³_per_s": {"kT = 2 eV": 4.8e-16, "kT = 3 eV": 3.4e-15, "kT = 5 eV": 1.9e-14, "kT = 10 eV": 9.3e-14}, "agreement": "Its first level, at 8.96 eV, is 1% above ωB97M-V's vertical ionisation energy. Its peak is 12% above that on Hartree–Fock's levels, and its rate at kT = 3 eV is 24% above theirs."}, "in_ωB97M-V": {"dipole_moment_D": 0.96, "mean_polarisability_Å³": 9.14}, "atoms_in_ωB97X-D3(BJ)_Å": "As 0.000 0.000 0.000; N -1.387 -0.126 1.202; H -1.123 0.016 2.167; H -2.204 0.423 0.964; N -1.133 -0.383 -1.417; H -0.643 -0.290 -2.300; H -1.488 -1.329 -1.344; N 0.149 1.754 -0.533; H 0.759 2.319 0.041; H -0.734 2.223 -0.694", "run_times": ["ωB97X-D3(BJ) relaxations of a neutral species, with its vibrations, and its single points in four functionals and with spin–orbit coupling, and its ions at that structure, its Hartree–Fock orbitals and its dipole in small fields, in PySCF (10 atoms): 587 s on 4 vCPUs (AMD EPYC).", "ωB97X-D3(BJ) single points of a neutral and its cation, with the neutral's Hartree–Fock orbitals and G0W0 levels, in PySCF (10 atoms): 38 s on 4 vCPUs (AMD EPYC)."]}